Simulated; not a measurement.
{"film": "hydrogenated amorphous carbon (a-C:H) with 36% H", "gas": "H₂O", "method": "Plane-wave PAW DFT in VASP 6.6.1, at Γ, in fixed periodic cells with one neutral molecule or atom of the gas. The learned potential PET-MAD-S 1.6, with D3, proposed the sites and paths, and chose the optimiser's steps. Any structure here was then relaxed on r²SCAN+rVV10's own forces, with a cutoff of 400 eV and VASP's standard PAW datasets for most non-metals. Those settings also gave the vibrations, and leave multiple bonds such as N₂'s about 1% too long. Energies are single points at those structures, with more accurate datasets and a cutoff of 600 eV, in r²SCAN+rVV10, rev-vdW-DF2, PBE0-D3(BJ) and r²SCAN. The last lacks long-range dispersion, and any of them may prefer another site or path than the first's. Spin is assumed to be absent. Energies have no zero-point or thermal term, unless they say so.", "cells": "The film is modelled by 5 periodic cells, with no surface, which were chosen from 12 for a low energy and a wide gap. Each was built from chosen groups, with no dangling bond, by Wooten, Winer and Weaire's bond switching on our own rough springs, at a chosen 1.75 g/cm³, so its chemistry is assumed, and a deposited film has more defects. The learned potential PET-MAD-S 1.6 then relaxed each, with or without a brief anneal, and kept whichever of 20 or more local disturbances lowered it, and r²SCAN+rVV10 relaxed it to zero stress. This case tried 5 of them, with their atoms relaxed again in VASP.", "check_against_measurements": "This case has no verdict of its own. r²SCAN+rVV10's medians, with zero-point energy, were compared with measurements by marks that were set beforehand. Plain, melt-quenched amorphous SiO₂ passes, against silica glass. For He, Ne, H₂, O₂, Ar and N₂ the barriers to diffusion are off by 0.11 eV (14%) on average, and the permeabilities, at 200 to 1,000 °C, by a factor of 5. With Kr too, the permeabilities' activation energies are off by 0.16 eV (19%). Ar's barriers are too high, and O₂'s and N₂'s too low. SiO₂ of ordinary density that was built by bond switching is too open: its permeabilities are about 30 times too high, and their activation energies just miss their mark of 25%. A looser set of four barriers to diffusion, whose real films may differ from these cells, is off by 44%, and misses its mark of 35%. He's in amorphous ZrSiO₄ is within 1%, and water's is too low by under 10% in SiO₂ and by about a quarter in porous SiCOH, but H₂'s in hydrogenated carbon is six times too high. Against membranes that probably have pores or defects, with no mark, the activation energies of He and H₂ in SiC:H are six to eight times too high, and in the most methylated SiCOH, He's is about 20% too high and CO₂'s a third of the measured one. So a deposited film may pass a gas far more easily than these cells do.", "known_errors": "These are of the barrier to permeation in r²SCAN+rVV10, with percentages of the values' mean size. A case's cells scatter by 0.42 eV (37%) on average, as a standard deviation, so a median of five is itself rough. In cells of 22 films, nearly all of light elements, eight k-points or single points in a second code (our DFT code) each moved it by under 0.01 eV (under 1%) on average. Relaxing at the final settings moved it by 0.02 eV (1%), mostly through one cell that fell by a fifth. In the learned potential, eight copies of the cell with one molecule lowered it by 0.04 eV (3%) on average, and by up to 0.12 eV, in the 20 that converged. A harder search from another seed gave the same value, to 0.03 eV, in 24 of 28 cells, a lower one in two, a higher one in one, and no path in one. ", "film_alone": {"atoms_in_a_cell": {"C": 96, "H": 54}, "density_g_per_cm3": 1.79, "median_gap_at_Γ_eV": {"r²SCAN+rVV10": 2.04, "rev-vdW-DF2": 1.89, "PBE0-D3(BJ)": 3.52, "r²SCAN": 2.05}}, "definitions": "A cell's path is the lowest that was found on which the gas can go on without end, in any one direction, through the periodic film. A window is a narrow place between two voids, and a top is a maximum of the energy along a path. The barrier to permeation is the highest top's energy minus the free gas's, and is negative where the whole path lies below that. The barrier to diffusion is that top's energy minus the cell's lowest site's, for a gas that has come to equilibrium among the sites. The gas has to stay whole, with no new covalent bond, though it may bind to a metal's ion, and H₂O, NH₃, HF and H₂ to any cation. Nothing here includes pinholes, cracks, grain boundaries, pores wider than a cell or transport after a reaction, any of which can carry far more in a real film. The potential searched the windows, dropping any hop in which the gas reacts, and it alone shows that a path joins up. DFT converged those of its tops that could be the highest, and their rivals, and then relaxed to both sides of the highest. A ring is a loop of the film's bonds at that top. The gas is followed in straight lines from the top to the minima on both sides, and may cross the smallest ring well before or after the top, which counts only if that ring is still whole. A larger ring is also named if one was found around the gas at the top. A top's lowest vibration is taken for the one along the path, and is left out. The gas's vibrations are harmonic, with the film held. One whose force constant is negative or under 0.05 eV/Å² is listed as soft, and is raised to that wherever it's used. The film's strain energy is that of its atoms as they stand, with the gas taken away, minus the relaxed film's. Two of the film's atoms count as bonded up to 0.33 Å beyond their covalent radii's sum, but not a metal to a metal, Si or Ge, nor two cations that only share an edge. A bond is listed as broken or made only if their distance also changes by more than 0.5 Å.", "cells_with_a_value": 5, "doubts": ["Some of these results are doubtful; see the notes after them."], "median_barrier_to_permeation_eV": {"r²SCAN+rVV10": 0.95, "rev-vdW-DF2": 1.06, "PBE0-D3(BJ)": 0.99, "r²SCAN": 1.18}, "methods_with_dispersion_agree_on_that": {"on_the_sign": true, "spread_eV": 0.11, "as_a_percent_of_r²SCAN+rVV10's": 12}, "median_barrier_to_diffusion_eV": {"r²SCAN+rVV10": 1.41, "rev-vdW-DF2": 1.49, "PBE0-D3(BJ)": 1.36, "r²SCAN": 1.4}, "r²SCAN+rVV10's_medians_with_the_gas's_zero-point_energy_eV": {"permeation": 1.03, "diffusion": 1.43}, "rough_permeability": {"about": "By transition-state theory at each cell's highest top alone: (kT/h) × (q_top/q_gas) × exp(−E/kT) × L²/(3V) ÷ RT. E is the barrier to permeation with no zero-point energy, L the path's repeat and V the cell's volume. q_top is the partition function of the gas's vibrations there, less the lowest, and q_gas the free ideal gas's in a unit volume, both from the bottoms of their wells. Every method takes r²SCAN+rVV10's vibrations. For a dilute gas, the flux through a film is this times the difference in pressure, divided by the thickness. It leaves out other paths and tops, tunnelling, the film's own motion and any change in the film on heating. It's therefore uncertain by a power of ten at best, and by many where the barrier is high, the film is cold or the cells differ. At 25 °C the median cell's lowest site would be half full at about 1e3 Pa, above which the gas isn't dilute and this may not hold.", "median_log10_of_mol_per_m_s_Pa": {"25 °C": {"r²SCAN+rVV10": -32.3, "rev-vdW-DF2": -34.2, "PBE0-D3(BJ)": -33.0, "r²SCAN": -36.1}, "200 °C": {"r²SCAN+rVV10": -25.9, "rev-vdW-DF2": -27.1, "PBE0-D3(BJ)": -26.4, "r²SCAN": -28.4}, "400 °C": {"r²SCAN+rVV10": -22.6, "rev-vdW-DF2": -23.5, "PBE0-D3(BJ)": -23.0, "r²SCAN": -24.3}}, "r²SCAN+rVV10's_in_each_cell": {"25 °C": [-34.4, -26.5, -43.0, -32.3, -30.6], "200 °C": [-27.5, -22.4, -32.9, -25.9, -24.9], "400 °C": [-23.9, -20.3, -27.7, -22.6, -22.0]}}, "by_cell": {"cell 1": {"search": "The potential tried 72 windows and relaxed 45 hops among 25 sites, in 35,758 force calls. The path repeats after 10.3 Å. DFT was run at 1 of its 8 tops, and at 4 of rival paths.", "highest_top": {"energy_above_the_free_gas_eV": {"r²SCAN+rVV10": 1.04, "rev-vdW-DF2": 1.15, "PBE0-D3(BJ)": 1.12, "r²SCAN": 1.28}, "r²SCAN+rVV10": {"it_is": "a converged saddle", "zero-point_energy_above_the_free_gas's_eV": 0.1, "gas's_wavenumbers_per_cm": [280, 310, 360, 380, 640, 1640, 3590, 3720], "gas's_bonds_Å": [0.971, 0.975], "nearest_contacts_Å": "O···H 1.92, H···H 1.97, O···H 2.10, H···H 2.20, H···C 2.21, H···C 2.23", "gas's_Bader_charge": -0.03, "from_its_centre_to_the_untouched_film's_nearest_atom_Å": 1.56, "film's_largest_move_Å": "H 0.58", "film's_strain_energy_eV": 0.52, "film's_bonds_changed": "none", "gas's_atoms_from_its_centre_Å": "O -0.05 0.04 0.04; H -0.13 -0.85 -0.36; H 0.85 0.29 -0.25", "film's_atoms_within_4_Å_of_that_centre": "H 0.30 1.01 1.65; H 1.05 -1.38 1.13; H -0.79 1.94 0.51; H -1.64 -0.16 1.63; H -2.01 -0.08 -1.19; C -1.50 0.61 -1.86; C 2.06 -1.02 1.05; C -0.35 0.15 -2.61; C 0.27 -1.06 -2.77; C 0.46 1.24 2.69; H 0.83 2.84 -0.56; C 2.78 -1.32 -0.02; C -0.01 -2.30 -2.05; C 0.94 -2.70 -1.18; C -1.70 2.49 0.72; C -1.95 0.50 2.44; C -1.76 1.93 -1.79; H -0.50 -1.77 2.62; C 2.56 -0.36 2.30; C 2.37 -2.23 -1.20; H -2.86 -1.97 -0.37; C 0.43 1.14 -3.31; C -2.40 1.85 1.90; C -0.77 0.69 3.48; C -2.52 2.55 -0.61; H 0.39 2.34 2.77; C 1.94 0.92 2.97; H 0.76 -3.58 -0.58; H 1.03 -3.20 1.63; H 3.81 -0.99 -0.03; C 1.58 -0.97 -3.53"}}, "barrier_to_diffusion_eV": {"r²SCAN+rVV10": 1.62, "rev-vdW-DF2": 1.61, "PBE0-D3(BJ)": 1.58, "r²SCAN": 1.63}, "the_step_across_that_top_in_r²SCAN+rVV10": {"gas's_move_Å": 4.5, "film's_largest_move_Å": 0.4, "smallest_ring_found_that_the_gas_passes_through": "C₁₇", "top_above_the_minima_on_its_two_sides,_at_the_relaxations'_settings_eV": [1.23, 0.99]}}, "cell 2": {"search": "The potential tried 73 windows and relaxed 39 hops among 32 sites, in 38,845 force calls. The path repeats after 10.4 Å. DFT was run at 1 of its 4 tops, and at 1 of rival paths.", "highest_top": {"energy_above_the_free_gas_eV": {"r²SCAN+rVV10": 0.58, "rev-vdW-DF2": 0.74, "PBE0-D3(BJ)": 0.59, "r²SCAN": 0.78}, "r²SCAN+rVV10": {"it_is": "a converged saddle", "zero-point_energy_above_the_free_gas's_eV": 0.1, "gas's_wavenumbers_per_cm": [110, 370, 400, 500, 550, 1630, 3620, 3710], "gas's_bonds_Å": [0.969, 0.97], "nearest_contacts_Å": "H···C 1.77, H···H 1.82, H···C 1.87, H···H 2.17, H···H 2.20, H···H 2.23", "gas's_Bader_charge": -0.08, "from_its_centre_to_the_untouched_film's_nearest_atom_Å": 1.65, "film's_largest_move_Å": "H 0.54", "film's_strain_energy_eV": 0.41, "film's_bonds_changed": "none", "gas's_atoms_from_its_centre_Å": "O 0.07 0.00 -0.01; H -0.43 0.69 0.44; H -0.62 -0.62 -0.30", "film's_atoms_within_4_Å_of_that_centre": "H 0.86 -1.63 -0.61; H 0.52 -0.91 -2.20; H -1.45 0.49 -1.97; H 2.30 -0.55 0.87; C 0.87 -1.81 -1.67; C -0.62 2.19 1.37; C -1.72 1.44 1.58; H 0.68 0.92 2.50; H -1.60 0.62 2.30; C 0.70 1.97 2.14; H 1.89 2.30 0.32; H -0.63 2.99 0.63; C -2.13 -1.60 -1.70; C -2.33 -0.13 -2.21; C 2.04 2.22 1.40; H 2.47 -0.01 -2.31; H -2.40 2.20 -0.94; H 2.71 1.36 1.55; C 2.97 -1.38 1.12; H 2.37 -2.09 1.69; C -3.01 -1.87 -0.75; C -3.13 1.56 1.01; C 0.06 -3.01 -2.05; C -3.28 1.67 -0.53; H 1.31 3.15 -1.55; C 2.26 -2.14 -2.12; C -3.55 0.39 -1.35; H 0.05 -3.68 -1.18; C -1.41 -2.73 -2.43; C 3.11 -0.90 -2.29"}}, "barrier_to_diffusion_eV": {"r²SCAN+rVV10": 1.17, "rev-vdW-DF2": 1.24, "PBE0-D3(BJ)": 1.08, "r²SCAN": 1.15}, "the_step_across_that_top_in_r²SCAN+rVV10": {"gas's_move_Å": 4.6, "film's_largest_move_Å": 0.2, "smallest_ring_found_that_the_gas_passes_through": "C₂₄", "top_above_the_minima_on_its_two_sides,_at_the_relaxations'_settings_eV": [0.84, 1.18]}}, "cell 3": {"search": "The potential tried 71 windows and relaxed 13 hops among 26 sites, in 19,432 force calls. The path repeats after 10.3 Å. DFT was run at 1 of its 3 tops, and at 1 of rival paths.", "highest_top": {"energy_above_the_free_gas_eV": {"r²SCAN+rVV10": 1.53, "rev-vdW-DF2": 1.68, "PBE0-D3(BJ)": 1.54, "r²SCAN": 1.75}, "r²SCAN+rVV10": {"it_is": "a converged saddle", "zero-point_energy_above_the_free_gas's_eV": 0.11, "gas's_wavenumbers_per_cm": [260, 320, 420, 500, 600, 1650, 3600, 3780], "gas's_bonds_Å": [0.966, 0.971], "nearest_contacts_Å": "H···H 1.83, O···H 1.84, H···C 1.86, H···H 1.99, H···C 2.06, O···H 2.07", "gas's_Bader_charge": -0.04, "from_its_centre_to_the_untouched_film's_nearest_atom_Å": 1.39, "film's_largest_move_Å": "H 0.77", "film's_strain_energy_eV": 0.49, "film's_bonds_changed": "none", "gas's_atoms_from_its_centre_Å": "O 0.03 -0.03 0.05; H -0.89 0.25 -0.05; H 0.44 0.28 -0.77", "film's_atoms_within_4_Å_of_that_centre": "H -0.63 -1.71 0.42; H -0.55 1.36 1.37; H 1.56 -1.32 -0.38; H 0.10 -0.70 2.01; C 0.05 1.93 -1.54; C -0.92 2.23 0.87; C -0.78 2.44 -0.45; C 1.14 -2.31 -0.51; C -0.02 -2.59 0.47; H -0.37 -1.84 -1.97; C -0.09 1.11 -2.58; H -2.02 0.49 -1.96; C 0.64 -1.45 2.59; C -1.34 0.30 -2.80; H -1.10 0.68 2.90; C 0.40 -2.59 -1.81; H -1.18 -0.78 -2.85; C 0.22 -2.81 1.94; H 2.67 -1.29 1.79; H -1.84 -2.26 1.94; H 2.03 2.65 -1.18; H 2.15 -0.01 2.84; C 2.10 -1.08 2.69; C 1.12 2.96 -1.73; H 1.95 -3.02 -0.45; H 1.92 0.78 -3.08; C -0.94 -3.71 -0.11; H -1.93 -3.30 -0.33; H 1.04 -2.66 -2.70; H 0.83 3.21 2.11; C 1.10 1.37 -3.53"}}, "barrier_to_diffusion_eV": {"r²SCAN+rVV10": 1.98, "rev-vdW-DF2": 2.07, "PBE0-D3(BJ)": 1.91, "r²SCAN": 1.99}, "the_step_across_that_top_in_r²SCAN+rVV10": {"gas's_move_Å": 7.2, "film's_largest_move_Å": 0.2, "smallest_ring_found_that_the_gas_passes_through": "C₂₆", "top_above_the_minima_on_its_two_sides,_at_the_relaxations'_settings_eV": [1.94, 1.86]}}, "cell 4": {"search": "The potential tried 72 windows and relaxed 42 hops among 37 sites, in 38,956 force calls. The path repeats after 14.4 Å. DFT was run at 2 of its 7 tops, and at 4 of rival paths.", "highest_top": {"energy_above_the_free_gas_eV": {"r²SCAN+rVV10": 0.95, "rev-vdW-DF2": 1.06, "PBE0-D3(BJ)": 0.99, "r²SCAN": 1.18}, "r²SCAN+rVV10": {"it_is": "a converged saddle", "zero-point_energy_above_the_free_gas's_eV": 0.09, "gas's_wavenumbers_per_cm": [230, 250, 330, 400, 580, 1590, 3560, 3770], "gas's_bonds_Å": [0.967, 0.974], "nearest_contacts_Å": "H···C 1.91, H···H 1.98, H···H 2.01, H···C 2.05, H···H 2.10, H···C 2.20", "gas's_Bader_charge": -0.05, "from_its_centre_to_the_untouched_film's_nearest_atom_Å": 1.41, "film's_largest_move_Å": "H 0.83", "film's_strain_energy_eV": 0.57, "film's_bonds_changed": "none", "gas's_atoms_from_its_centre_Å": "O -0.05 0.04 0.02; H 0.01 -0.44 -0.83; H 0.78 -0.15 0.48", "film's_atoms_within_4_Å_of_that_centre": "H 0.53 1.83 0.73; H -1.56 -1.52 -0.28; H 0.49 1.90 -1.32; H -1.91 1.39 0.36; C -1.52 -1.78 0.76; C 1.53 1.81 1.13; H 1.65 -1.41 -1.69; C 0.69 -1.60 -2.18; C 1.35 1.60 -1.92; C 2.45 1.04 -1.06; C 0.12 -0.60 -2.86; C 2.56 1.42 0.34; C -2.28 -1.21 1.71; H -0.66 1.58 2.62; C -0.70 -2.83 1.35; C 0.95 0.69 -3.08; H -2.43 0.02 -2.23; C -2.22 2.38 0.68; H -2.95 -0.36 1.59; H -0.73 -2.98 -1.43; H 1.65 0.03 3.08; H -0.43 3.46 0.86; C 0.17 -2.98 -2.04; C 1.75 2.18 2.58; C -1.31 3.26 1.49; C 3.44 0.26 -1.64; H 1.75 2.52 -2.38; C -0.74 2.66 2.80; C -1.08 -0.77 -3.71"}}, "barrier_to_diffusion_eV": {"r²SCAN+rVV10": 1.41, "rev-vdW-DF2": 1.42, "PBE0-D3(BJ)": 1.36, "r²SCAN": 1.39}, "the_step_across_that_top_in_r²SCAN+rVV10": {"gas's_move_Å": 8.4, "film's_largest_move_Å": 0.1, "smallest_ring_found_that_the_gas_passes_through": "C₂₀", "larger_ring_found_around_the_gas_at_the_top": "C₂₈", "top_above_the_minima_on_its_two_sides,_at_the_relaxations'_settings_eV": [1.42, 1.21]}}, "cell 5": {"search": "The potential tried 71 windows and relaxed 21 hops among 41 sites, in 21,745 force calls. The path repeats after 10.6 Å. DFT was run at 1 of its 5 tops, and at 1 of rival paths.", "highest_top": {"energy_above_the_free_gas_eV": {"r²SCAN+rVV10": 0.85, "rev-vdW-DF2": 0.98, "PBE0-D3(BJ)": 0.85, "r²SCAN": 1.05}, "r²SCAN+rVV10": {"it_is": "a converged saddle", "zero-point_energy_above_the_free_gas's_eV": 0.08, "gas's_wavenumbers_per_cm": [170, 240, 320, 440, 510, 1560, 3620, 3720], "gas's_bonds_Å": [0.969, 0.97], "nearest_contacts_Å": "H···C 1.73, H···H 1.80, H···H 1.88, H···H 1.90, H···C 2.04, H···C 2.26", "gas's_Bader_charge": -0.04, "from_its_centre_to_the_untouched_film's_nearest_atom_Å": 1.31, "film's_largest_move_Å": "H 0.81", "film's_strain_energy_eV": 0.57, "film's_bonds_changed": "none", "gas's_atoms_from_its_centre_Å": "O 0.06 -0.02 -0.01; H -0.40 0.76 -0.35; H -0.59 -0.48 0.54", "film's_atoms_within_4_Å_of_that_centre": "H 1.25 1.24 -0.89; H -0.88 -1.47 -1.07; H 1.63 1.17 1.40; H -0.62 -0.64 2.40; C 0.76 2.05 -1.42; C -1.32 -1.29 1.88; C 1.03 1.98 1.80; C -0.71 -2.39 -1.60; C -0.84 -2.56 1.40; H -2.22 1.27 1.84; C 0.44 3.07 -0.60; C -2.57 -0.84 1.64; C 0.64 3.09 0.91; H 1.51 0.89 -2.92; H 2.58 -1.44 1.86; C 0.92 1.80 -2.90; C 0.34 -3.12 1.76; H 0.61 -1.63 3.18; H 2.72 0.31 2.51; C -2.94 0.52 2.21; C -0.49 -2.28 -2.94; H -1.45 3.45 0.63; H -1.10 2.92 2.21; C 0.80 2.08 3.14; C -1.71 -3.42 0.53; H -3.74 1.04 -0.21; C -0.89 -3.70 -0.82; C -0.72 3.57 1.42; C -0.53 -1.06 -3.73"}}, "barrier_to_diffusion_eV": {"r²SCAN+rVV10": 1.4, "rev-vdW-DF2": 1.49, "PBE0-D3(BJ)": 1.32, "r²SCAN": 1.4}, "the_step_across_that_top_in_r²SCAN+rVV10": {"gas's_move_Å": 4.3, "film's_largest_move_Å": 0.2, "smallest_ring_found_that_the_gas_passes_through": "C₂₁", "top_above_the_minima_on_its_two_sides,_at_the_relaxations'_settings_eV": [1.13, 1.4]}}}, "notes_on_the_results": {"doubts": ["The gas broke up or bonded to the film in 21 of the learned potential's 1020 relaxations to a site. Those runs are left out. Many starts force it into tight places, so that share isn't a likelihood. Such a reaction could hold it more tightly, or carry it through in another form. A path also has to go round any hop in which it reacts, which can make the barrier far higher."]}, "run_times": ["r²SCAN+rVV10 relaxation and vibrations of the free gas, in VASP (3 atoms): 507 s on 16 vCPUs (Intel Xeon).", "single points in r²SCAN+rVV10, then rev-vdW-DF2, then r²SCAN, then PBE0-D3(BJ), in VASP, 16 runs (3 to 153 atoms): 158 to 1,276 s each on 16 vCPUs (AMD EPYC, Intel Xeon).", "r²SCAN+rVV10 relaxation of the film alone, in VASP, 10 runs (150 atoms): 154 to 314 s each on 16 vCPUs (AMD EPYC).", "the search for sites and paths with the learned potential PET-MAD-S 1.6, 5 runs (153 atoms): 5,540 to 10,438 s each on 16 vCPUs (AMD EPYC).", "r²SCAN+rVV10 relaxation of the gas at a site, in VASP, 19 runs (153 atoms): 128 to 807 s each on 16 vCPUs (AMD EPYC, Intel Xeon).", "r²SCAN+rVV10 search for the saddle at a top, in VASP, 17 runs (153 atoms): 232 to 2,408 s each on 16 vCPUs (AMD EPYC, Intel Xeon).", "r²SCAN+rVV10 relaxations from both sides of the highest top, in VASP, 5 runs (153 atoms): 966 to 2,115 s each on 16 vCPUs (AMD EPYC).", "single points in r²SCAN+rVV10, in VASP, 10 runs (150 atoms): 147 to 280 s each on 16 vCPUs (AMD EPYC, Intel Xeon).", "r²SCAN+rVV10 vibrations of the gas in the held film, in VASP, 10 runs (153 atoms): 700 to 980 s each on 16 vCPUs (AMD EPYC, Intel Xeon)."]}